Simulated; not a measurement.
{"formula": "Sr2PdSn6", "space_group": "P-3m1", "property": "orbital make-up of the electronic states", "method": {"name": "r²SCAN, with Löwdin's projections of the states", "program": "our DFT code", "known_error": "In our tests on 61 crystals, our DFT code and VASP agreed within 0.05 eV on a centre and 1 point on a share nine times in ten, but another choice of orbitals often changes a share by 10 to 60% of itself, and typically moves a centre by 0.1 eV, or by 0.3 for an early metal's d and 0.7 for a metal's p."}, "notes": ["Our DFT code projects the states on free atoms' orbitals, made orthogonal by Löwdin's method, and our own script averages over energy, so counts and shares are approximate.", "A shell's centre is the mean energy of the middle 80% of its filled states, over all its element's atoms, and its marks are the means around their 10% and 90% points. Its count includes its share of the bonds, so a formally empty shell has one too.", "Energies are from the Fermi level, and states are counted down to −12 eV, or −17 for Sn 5s and Sn 5p. A shell may have gaps between its marks, so its centre is a mean and needn't be a level. Weight in a distant band can pull a mark far out, and the centre too.", "Densities of states are of both spins, and are converged to about 5%, except beside narrow peaks and in dips. Those at the Fermi level are averaged over about 0.1 eV, so beside a steep edge they take in its tail.", "The rest of the states lies in shells that aren't named, such as most elements' outer s, or in no orbital, as between the atoms. Most metals' empty p shells aren't projected on, so their neighbours' counts and shares take in part of that weight.", "The empty d shell of Sr is projected on for the shares, and not for the counts.", "The d shell of Sr is wide enough to take in part of the neighbours' states, so its weight at the Fermi level can be too high.", "These states are calculated without spin–orbit coupling, which would split Sn 5p.", "The remaining notes are on the crystal's structure and ground state.", "r²SCAN puts grey tin, the reference for Sn, about 0.1 eV per atom too far below white tin, the metal (against the real difference in Mehl et al., arXiv:2010.07168). So a metal's formation energy can be about 0.1 eV too high for each Sn atom, as our fit to measured intermetallics also finds, with a wide scatter. That changes its energy above the hull only where elemental Sn is a competing phase."], "values": {"filled_shells": {"Pd 4d": {"electrons_per_atom": 9.4, "centre_eV": -3.47, "lower_mark_eV": -4.7, "upper_mark_eV": -2.0}, "Sn 5s": {"electrons_per_atom": 1.6, "centre_eV": -7.19, "lower_mark_eV": -9.9, "upper_mark_eV": -2.3}, "Sn 5p": {"electrons_per_atom": 2.8, "centre_eV": -2.95, "lower_mark_eV": -7.3, "upper_mark_eV": -0.7}}, "states_at_the_fermi_level_per_eV_per_atom": 0.37, "mean_states_per_eV_per_atom_in_ranges_from_the_fermi_level": {"−1.5 to 0 eV": 0.42, "−0.3 to 0 eV": 0.34, "0 to 0.3 eV": 0.41, "0 to 1.5 eV": 0.46}, "shares_at_the_fermi_level_percent": {"Sn 5p": 63, "Sr 4d": 14, "Sn 5s": 13, "Pd 4d": 5, "the rest": 6}, "states_at_the_fermi_level_per_eV_per_atom_of_its_element": {"Sr 4d": 0.23, "Pd 4d": 0.15, "Sn 5s": 0.071, "Sn 5p": 0.34}}, "structure": {"cell": {"a": 6.777, "c": 6.105}, "sites": [["Sr", "2d", "1/3", "2/3", 0.1634], ["Pd", "1a", 0, 0, 0], ["Sn", "6i", 0.1717, 0.8283, 0.6873]], "relaxed_in": "r²SCAN", "starting_structure": "a calculated one from the Alexandria database"}, "ground_state": {"method": "r²SCAN", "program": "our DFT code", "energy_above_hull_meV_per_atom": 46, "magnetic_order": "none"}, "notes_on_the_results": {"notes": ["Within 1.5 eV of the Fermi level the density of states, per eV and atom and averaged over about 0.1 eV, is highest (0.60) at +1.45 eV. Within 1.5 eV of the Fermi level it is lowest (0.31) at +0.35 eV."]}, "run_times": {"this_property": ["Our DFT code, r²SCAN single point with density of states, 2 runs (9 atoms, 6×6×6 k-mesh, 11×11×11 k-mesh for the density of states): 17 to 19 s each on 16 vCPUs (AMD EPYC).", "Of these, the runs added for the analysis of the shells (methods run: r²SCAN) used 4.5 vCPU-minutes.", "Of these, the runs added for the analysis of the Fermi level (methods run: r²SCAN) used 5.1 vCPU-minutes.", "A calculation may also rest on runs that weren't added for it."]}}